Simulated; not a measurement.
{"formula": "Y2O2(SeO4)", "space_group": "I4_1/acd", "property": "band gap under pressure", "method": {"name": "r²SCAN, from cells of slightly less and more volume with the shape and atoms relaxed, at 0 K", "program": "dft", "known_error": "In our tests of r²SCAN on nine mostly stiff crystals without moments, the gap's dE/d ln V was on average 1.0 eV from the measured one and its dE/dP 7 meV per GPa, though a soft crystal's error per GPa can be many times that."}, "notes": ["The remaining notes are on the crystal's structure and ground state.", "The gap in r²SCAN is typically 20 to 30% too narrow, by our tests."], "structure": {"origin_choice": 2, "cell": {"a": 5.54, "c": 29.59}, "sites": [["Y", "16d", 0, 0.25, 0.0375], ["Se", "8a", 0, 0.25, 0.375], ["O", "16e", 0.2403, 0, 0.25], ["O", "32g", 0.1598, 0.0877, 0.8387]], "relaxed_in": "r²SCAN", "starting_structure": "a guess, made by putting other elements into another crystal's structure, and relaxing or resizing it with learned potentials"}, "values": {"gap_slope_with_pressure_meV_per_GPa": -11.6, "gap_slope_with_log_volume_eV": 1.46, "least_direct_gap_slope_with_log_volume_eV": 1.01, "hydrostatic_bulk_modulus_GPa": 126}, "ground_state": {"method": "r²SCAN", "program": "dft", "energy_above_hull_meV_per_atom": 0, "band_gap_eV": 3.58, "magnetic_order": "none"}, "notes_on_the_results": {"notes": ["With 2% less and more volume (steps of 0.02 in ln V), and the shape and atoms relaxed, the pressure changes by +2.65 and −2.40 GPa, which is a bulk modulus of 126 GPa. Each 1% of volume changes a by 0.36% and c by 0.28%.", "The r²SCAN gap changes by −26 meV when squeezed and by +32 meV when stretched, so dE/d ln V is 1.46 eV and dE/dP is −11.6 meV per GPa.", "The least direct gap changes by −19 meV when squeezed and by +22 meV when stretched, so its dE/d ln V is 1.01 eV and its dE/dP is −8.0 meV per GPa."]}, "run_times": {"this_property": ["r²SCAN relaxation in a fixed cell, 5 runs (36 atoms, 100 k-points): from 12 s (1 step) to 50 s (5 steps) on 16 vCPUs, summing to 2.0 min.", "r²SCAN single point with band energies, 3 runs (36 atoms, 25 k-points, bands at 31 k-points): 12 to 16 s each on 16 vCPUs, summing to 41 s.", "Together these used 43 vCPU-minutes."]}}